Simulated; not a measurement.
{"formula": "Fr2LiMoF6", "space_group": "Fm-3m", "property": "electric field gradients and quadrupole couplings", "method": {"name": "r²SCAN+U (U = 2.7 eV on Mo)", "program": "dft", "known_error": "In our tests on 74 crystals, none a known magnet or with a U, 83 quadrupole couplings lay typically 10% from the measured ones, but small ones can be far off, and in four salts with nearly degenerate d orbitals Fe's Mössbauer splittings were mostly 1.6 to 3 times too large."}, "notes": ["The gradients are for atoms at rest. Vzz is the tensor's principal value of largest size.", "The gradients are those of the magnetic state, whose order, uneven filling of the orbitals or slight distortion can give a site a gradient or an asymmetry that the structure's symmetry forbids. Where it makes a site's atoms differ, the largest is given.", "The values leave out spin–orbit coupling.", "The remaining notes are on the crystal's structure and ground state.", "Nearly all the compounds of Fr from which the hull is built are copies of like elements' compounds, so a missing competing phase is likelier than usual.", "The gap in r²SCAN+U may be too narrow, but a U on Mo or W can also open a gap in a crystal that is really a metal.", "r²SCAN+U can choose the wrong magnetic order, or give one to a crystal that really has none."], "caution": "The crystal's structure or ground state is in some doubt; see the notes after the results.", "structure": {"cell": {"a": 8.822}, "sites": [["Fr", "8c", 0.25, 0.25, 0.25], ["Li", "4a", 0, 0, 0], ["Mo", "4b", 0.5, 0.5, 0.5], ["F", "24e", 0.2628, 0, 0]], "relaxed_in": "r²SCAN+U (U = 2.7 eV on Mo)", "starting_structure": "a guess, made by putting other elements into another crystal's structure, with its cell estimated from like compounds, by learned potentials and a fit to DFT's volumes"}, "values": {"sites": {"Fr": {"Vzz_1e21_V_per_m2": 0.0}, "Li": {"Vzz_1e21_V_per_m2": 0.0}, "Mo": {"Vzz_1e21_V_per_m2": 0.0}, "F": {"Vzz_1e21_V_per_m2": 8.94, "asymmetry": 0.0, "Vzz_axis": "along ⟨100⟩ (along its bonds to Li and Mo)"}}}, "ground_state": {"method": "r²SCAN+U", "program": "dft", "energy_above_hull_meV_per_atom": 32, "magnetic_order": "ferromagnetic", "kind_of_order_is_decided_in_this_method": false}, "notes_on_the_results": {"notes": ["Among the atoms of F, Vzz lies along 3 different directions.", "By Löwdin's projections, F's p orbital along the axis of Vzz holds 1.83 electrons, and the two across it 1.95 each on average. These counts move charge from anions to cations, so they compare only between sites with like neighbours, and to about 0.03 electron. In our tests an imbalance of under 0.2 electron followed the gradient poorly.", "The remaining notes are on the crystal's structure and ground state.", "The magnetic order is undecided, since the lowest states are too close to rank with confidence.", "The gap depends on the order: in r²SCAN+U and on the same k-points, another state, with opposed spins and no net moment, has a gap that is 0.09 eV wider."]}, "run_times": {"this_property": ["r²SCAN+U single point with electric field gradients (10 atoms, 6×6×6 k-mesh, spin-polarised): 12 s on 4 vCPUs (Intel Xeon).", "r²SCAN+U single point (10 atoms, 6×6×6 k-mesh, spin-polarised): 13 s on 4 vCPUs (Intel Xeon).", "Together these used 1.7 vCPU-minutes."]}}